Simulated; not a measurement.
{"formula": "CaYAl3O7", "space_group": "P2_1", "property": "lattice thermal conductivity", "of": {"temperature_K": 300}, "method": {"name": "harmonic phonons by finite displacements in r²SCAN", "program": "Our DFT code for the forces and phonopy 4.13 for the interpolation, with our own scripts for the force constants and sums", "known_error": "In our tests of r²SCAN, 11 of 136 crystals with a measured structure had an imaginary mode, and in 7 crystals whose lowest mode was at 20i to 73i cm⁻¹, VASP's lay within 9 cm⁻¹ of it."}, "notes": ["Wavevectors q are in the reciprocal axes of the conventional cell.", "The remaining notes are on the crystal's structure and ground state.", "The gap in r²SCAN is typically 20 to 30% too narrow, by our tests."], "caution": "Some of these results are doubtful; see the notes after them.", "structure": {"cell": {"a": 5.044, "b": 7.675, "c": 7.693, "beta": 90.68}, "sites": [["Ca", "2a", 0.0224, 0, 0.0817], ["Y", "2a", 0.0063, 0.6798, 0.4053], ["Al", "2a", 0.4621, 0.1967, 0.8902], ["Al", "2a", 0.4545, 0.4851, 0.6027], ["Al", "2a", 0.5007, 0.8398, 0.7414], ["O", "2a", 0.2028, 0.9839, 0.4044], ["O", "2a", 0.1964, 0.6991, 0.1276], ["O", "2a", 0.2769, 0.4216, 0.4126], ["O", "2a", 0.2976, 0.0064, 0.8197], ["O", "2a", 0.3068, 0.3491, 0.7543], ["O", "2a", 0.3019, 0.6874, 0.6325], ["O", "2a", 0.3246, 0.2351, 0.093]], "relaxed_in": "r²SCAN", "starting_structure": "a calculated one from the Materials Project"}, "values": {"conductivity_W_per_m_K": null}, "ground_state": {"method": "r²SCAN", "program": "our DFT code", "energy_above_hull_meV_per_atom": 30, "magnetic_order": "none"}, "notes_on_the_results": {"notes": ["No conductivity was calculated, since the Boltzmann equation needs every phonon to be real.", "There are imaginary modes at 1 of the 8 wavevectors that were calculated. The lowest calculated mode is 42i cm⁻¹ at q = (0, 0, 1/2). It has 65% of its kinetic energy on O and 24% on Ca. O moves furthest. So the crystal would distort at 0 K, unless zero-point motion prevents it. Heat can make such a structure stable, which harmonic phonons can't show.", "The remaining notes are on the crystal's structure and ground state.", "Learned potentials relaxed some other structures of this formula and put them higher, and DFT didn't calculate them, so one may still be lower."]}, "run_times": {"this_property": ["Our DFT code, r²SCAN single point (24 atoms, 48 k-points): 29 s on 4 vCPUs (AMD EPYC).", "Our DFT code, r²SCAN single point, 324 runs: from 6 s (24 atoms, 48 k-points) to 31 s (48 atoms, 24 k-points) on 16 vCPUs, summing to 83 min.", "Our DFT code, r²SCAN DFPT permittivity and Born charges with their ground state (24 atoms, 45 k-points, further k-points of its own for the field's response): 10 s on 16 vCPUs (AMD EPYC).", "phonopy, phonon spectrum and thermal properties from given force constants (24 atoms): 20 s on 4 vCPUs (Intel Xeon).", "phonopy, phonon density of states from given force constants (24 atoms): 5 s on 4 vCPUs (Intel Xeon).", "Together these used 22 vCPU-hours."]}}